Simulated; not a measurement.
{"formula": "Pd5As", "space_group": "C2/m", "property": "electric field gradients and quadrupole couplings", "method": {"name": "r²SCAN", "program": "dft", "known_error": "In our tests on 74 crystals, 83 quadrupole couplings of various elements lay typically 10% from the measured ones, and within 25% four times in five, though small ones can be far off."}, "notes": ["The gradients are for atoms at rest. Vzz is the tensor's principal value of largest size. A coupling is the size of eQVzz/h, for the isotope's tabulated quadrupole moment Q (Stone, IAEA, INDC(NDS)-0833, 2021). A site's number counts its element's sites in the structure's order.", "The remaining notes are on the crystal's structure and ground state.", "A measured crystal that otherwise matches it is reported with a distortion to a lower symmetry, which the calculated one lacks."], "structure": {"cell": {"a": 5.556, "b": 7.755, "c": 8.515, "beta": 98.83}, "sites": [["Pd", "4g", 0, 0.1832, 0], ["Pd", "4i", 0.2568, 0, 0.5065], ["Pd", "4i", 0.3572, 0, 0.8522], ["Pd", "8j", 0.0372, 0.239, 0.6743], ["As", "4i", 0.2274, 0, 0.2137]], "relaxed_in": "r²SCAN", "starting_structure": "a calculated one from the Materials Project"}, "values": {"sites": {"Pd1": {"Vzz_1e21_V_per_m2": null}, "Pd2": {"Vzz_1e21_V_per_m2": null}, "Pd3": {"Vzz_1e21_V_per_m2": null}, "Pd4": {"Vzz_1e21_V_per_m2": null}, "As": {"Vzz_1e21_V_per_m2": 3.03, "asymmetry": 0.65, "Vzz_axis": "at 18° to its shortest bond (to Pd)", "isotope": "75As", "quadrupole_coupling_size_MHz": 22.8, "highest_NQR_line_MHz": 12.2}}}, "ground_state": {"method": "r²SCAN", "program": "dft", "energy_above_hull_meV_per_atom": 0, "magnetic_order": "none"}, "notes_on_the_results": {"notes": ["In 10²¹ V/m², Vzz comes out as +4.82 (asymmetry 0.26) at Pd1, +5.25 (asymmetry 0.00) at Pd2, +7.7 (asymmetry 0.10) at Pd3 and +5.1 (asymmetry 0.70) at Pd4. That isn't given as a value, since it's what is left of large parts that cancel, on which our codes have disagreed.", "By Löwdin's projections, As's p orbital along the axis of Vzz holds 1.09 electrons, and the two across it 1.13 each on average. These counts move charge from anions to cations, so they compare only between sites with like neighbours, and to about 0.03 electron. In our tests an imbalance of under 0.2 electron followed the gradient poorly."]}, "run_times": {"this_property": ["r²SCAN single point with electric field gradients, 2 runs (12 atoms): 21 s (540 k-points) and 41 s (1,152 k-points) on 16 vCPUs (AMD EPYC).", "r²SCAN single point (12 atoms, 540 k-points): 24 s on 16 vCPUs (AMD EPYC).", "Together these used 23 vCPU-minutes."]}}